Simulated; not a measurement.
{"formula": "NaTlMnI6", "space_group": "P312", "property": "band gap", "method": {"name": "HSE06, without phonons or spin–orbit coupling", "program": "dft", "known_error": "In our tests on 44 magnetic insulators of 3d metals, HSE06 missed the measured gap, mostly an edge of absorption, by 0.7 eV on average, and was usually too wide."}, "notes": ["Whether the gap is direct is judged in the zone of the magnetic cell, which is twice as large as the crystal's primitive cell and folds its bands.", "Spin–orbit coupling, which is left out, may narrow or close this gap.", "In our tests on 202 insulators with thallium, it took 0.15 eV off the gap in the median, and up to 1.0.", "HSE06 can hold up moments and open a false gap in a compound that is really a metal, as many with one d electron or a mixed valence are.", "HSE06 with spin–orbit coupling isn't set up here for magnets.", "The remaining notes are on the crystal's structure and ground state.", "r²SCAN+U+rVV10 can choose the wrong magnetic order, or give one to a crystal that really has none."], "caution": "The crystal's structure or ground state is in some doubt; see the notes after the results.", "structure": {"cell": {"a": 7.446, "c": 6.773}, "sites": [["Na", "1a", 0, 0, 0], ["Tl", "1d", "1/3", "2/3", 0.5], ["Mn", "1e", "2/3", "1/3", 0], ["I", "6l", 0.3509, 0.0176, 0.748]], "relaxed_in": "r²SCAN+U+rVV10 (U = 1.7 eV on Mn)", "starting_structure": "a calculated one from the Alexandria database"}, "values": {"band_gap_eV": 0.23, "gap_type": "direct", "least_direct_gap_eV": 0.23, "band_gap_with_spin_orbit_eV": null, "sizes_of_the_largest_moments_within_atomic_spheres_μB": {"Mn": 4.59}}, "ground_state": {"method": "r²SCAN+U+rVV10", "program": "dft", "energy_above_hull_meV_per_atom": 125, "band_gap_eV": 0.0, "band_gap_with_spin_orbit_eV": 0.0, "magnetic_order": "antiferromagnetic"}, "notes_on_the_results": {"notes": ["The remaining notes are on the crystal's structure and ground state.", "The crystal comes out as a metal with its U, which suits insulators: a U favours moments, and an order of charges or orbitals that would open a gap can be missed.", "Spin–orbit coupling takes the ground state's density of states at the Fermi level from 0.06 to 0.15 per eV per atom."]}, "run_times": {"this_property": ["HSE06 single point with band energies, 4 runs (18 atoms, 24 k-points, bands at 5 k-points, spin-polarised): 2.5 to 8.2 min each on 32 vCPUs (Intel Xeon), summing to 18 min.", "PBEsol+U single point, 2 runs (18 atoms, 6 k-points, spin-polarised): 15 to 16 s each on 4 vCPUs (Intel Xeon).", "PBEsol+U search for the lowest filling of the orbitals (18 atoms, 6 k-points, spin-polarised, light settings): 30 s on 4 vCPUs (Intel Xeon).", "Together these used 9.8 vCPU-hours."]}}